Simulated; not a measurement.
{"formula": "ScCuGe", "space_group": "P-62m", "property": "surface energy and work function", "of": {"face": "(1 0 -1 0)", "terminations": ["ScCuGe, with Cu at 1.37 Å beneath it as cut", "Cu, with Ge at 0.51 Å beneath it as cut"]}, "method": {"name": "r²SCAN on a slab", "program": "dft", "known_error": "In our r²SCAN tests, work functions were 0.2 eV too low on average and up to 0.7 (37 faces of 16 crystals), and five elements' mean surface energies within 21% of measurement; compounds' are untested."}, "notes": ["The surface stress is rough: in our test on one face of a metal, it went from 0.8 to 1.9 N/m with the mesh and the thickness.", "The cut breaks 15.5 Sc–Cu (3.12 Å), 11.7 Cu–Ge (2.51 to 2.53 Å), 11.7 Sc–Ge (2.77 to 2.78 Å), 7.8 Cu–Cu (2.73 Å) and 7.8 Sc–Sc (3.35 Å) bonds per nm², for the two new faces together.", "The slab's two sides differ, so its energy and stress are their means, and any pair of numbers is in the order of the terminations.", "The slab is bare and stoichiometric. A learned potential (PET-OMat) chose its cut and starting positions, from which r²SCAN relaxed it, with its middle held. A reconstruction may have been missed, and no other thickness was tried."], "values": {"mean_surface_energy_J_per_m2": 1.75, "work_function_eV": [3.69, 4.41], "mean_tensile_surface_stress_averaged_over_directions_N_per_m": 0.9, "outer_atoms_move_out_from_slab_middle_A": [{"Ge": 0.08, "Sc": -0.05, "Cu": -0.29}, {"Cu": -0.23}]}, "structure": {"cell": {"a": 6.498, "c": 3.962}, "sites": [["Sc", "3f", 0.4279, 0, 0], ["Cu", "3g", 0.7573, 0, 0.5], ["Ge", "1a", 0, 0, 0], ["Ge", "2d", "1/3", "2/3", 0.5]], "relaxed_in": "r²SCAN", "starting_structure": "a calculated one from the Materials Project", "slab": {"atoms": 27, "thickness_A": 16.9, "surface_cell": {"a": 3.96, "b": 6.5, "gamma": 90.0}}}, "ground_state": {"method": "r²SCAN", "program": "dft", "energy_above_hull_meV_per_atom": 0, "magnetic_order": "none"}, "notes_on_the_results": {"notes": ["Another cut of this face gives 1.76 J/m², as the mean of its two sides."]}, "run_times": {"this_property": ["The learned potential PET-OMat, first guess at the structure, which DFT may not use (9 atoms): 7 s on 4 vCPUs (Intel Xeon).", "The learned potential PET-OMat, screening and relaxations of candidate slabs, 3 runs (at most 112 atoms): from 24 s (1 face) to 3.1 min (11 faces) on 16 vCPUs, summing to 5.1 min.", "r²SCAN relaxation in a fixed cell, 4 runs (cell with vacuum): from 25 s (27 atoms, 36 k-points, 5 steps) to 2.0 min (54 atoms, 25 k-points, 6 steps) on 16 vCPUs (AMD EPYC), summing to 5.5 min.", "r²SCAN single point, 5 runs: from 27 s (27 atoms, 81 k-points, cell with vacuum) to 2.7 min (54 atoms, 64 k-points, cell with vacuum) on 16 vCPUs (AMD EPYC), summing to 7.0 min.", "r²SCAN single point, 3 runs (9 atoms): from 43 s (1,377 k-points) to 2.5 min (1,664 k-points) on 4 vCPUs (AMD EPYC), summing to 5.3 min.", "Together these used 5.1 vCPU-hours.", "These runs were for 4 cuts of its faces together."]}}